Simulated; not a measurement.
{"step": "CCHCHCHCO* → CHCHCHC* + CO*", "face": "Ir(100)", "about": "Part of a network of reactions for the thermal atomic layer deposition of Ir on itself. The slab was cut from the crystal at rev-vdW-DF2's lattice (a = 3.859 Å), and is 7.7 Å thick, with its lowest 60% of atoms held. In rev-vdW-DF2 its surface energy is 22% above that of the lowest face that was tried, (111). In rev-vdW-DF2's tests of this slab with Cl, CO and an adatom, a finer k-mesh than the energies' moved an energy of adsorption by up to 0.009 eV (0.5%), a wider cell (where the site was the same) by 0.02 eV (0.9%), and more held layers by 0.06 eV (3.3%), where the percentages are of those energies' mean size. This face is as it was cut. A real clean Ir(100) takes on a denser, nearly hexagonal top layer, which many adsorbates undo, and which wasn't calculated.", "method": "Plane-wave PAW DFT in our DFT code. rev-vdW-DF2 made the structures and vibrations, from starts that learned potentials proposed, and r²SCAN+rVV10, optB88-vdW and RPBE are single points on those structures. optB88-vdW is close kin to rev-vdW-DF2, so their agreement shows little, and RPBE has no dispersion, so it binds large fragments too weakly. A star marks what is adsorbed. Each fragment is alone in its cell on a clean face, where a film that grows is crowded and rough. Energies are electronic, with no zero-point energy unless they say so. The slab is Ir80, with its lowest 48 atoms held, in a cell of 1.19 nm² by 25 Å, with a dipole correction. Its k-mesh is 2×2 shifted for structures and 3×3 shifted for energies, which are extrapolated from a Gaussian smearing of 0.2 eV. Each energy had a search for lower electronic states. rev-vdW-DF2's also tested for a magnet, and the other methods have spin only where it found one. Wavenumbers are with the slab held still, so by the reduced mass the stretch of a bond to one of its atoms is too low, by up to about half where that atom is much the lighter. Reactants and products are each at their lowest found, and apart, from runs that aren't among those timed here. Atoms count as bonded within 1.22 times the sum of their covalent radii plus 0.1 Å, and hollows of different stacking aren't told apart.", "search": "The learned potential PET-MAD began 18 scans and 40 guesses with the bonds half made, and refined the lowest, which it also tried at 24 other places. Another learned potential climbed from 32 copies of the lowest tops. DFT tried 4 of the lowest paths, and a lower one may exist. Moves between sites and conformers are taken to be faster than the step. One calculator jumped between all these structures, which is the likely cause of any warning on its trajectory's energy.", "known_errors": ["Against 15 barriers of small molecules on Ru, Rh, Ir and NiAl, derived from measurements (three are those of functionals that match molecular beams, one of them RPBE), the mean absolute error was 0.41 eV (46% of the mean size) in rev-vdW-DF2, 0.50 (55%) in r²SCAN+rVV10, 0.35 (39%) in optB88-vdW and 0.16 (18%) in RPBE. On average rev-vdW-DF2 put the 7 from the gas 0.56 eV (77%) too low, the 5 splittings on the surface 0.29 eV (31%) too low and the 3 recombinations 0.28 eV (22%) too high. In rev-vdW-DF2, 29 differences between them of over 0.2 eV (0.87 on average) were 58% off, and 86% had the right sign. So rev-vdW-DF2 missed our pass mark (0.2 eV and 25%, with differences under 50% off and 85% right in sign). RPBE met it. Trends between faces are barely tested. No measured case had a halogen, a precursor or a large ligand, or was on Mo or a silicide.", "A random 162 steps were searched again on PET-MAD alone, about three times as hard and from another seed. In rev-vdW-DF2 its top was over 0.1 eV lower (about 14% of a typical barrier) in 24, and that much higher in 11. Only 10 of the lower ones were converged saddles that lead to the products, and those were at most 0.5 eV lower.", "As a test of the program alone, VASP made r²SCAN+rVV10 single points on the same structures for 1099 steps of smaller fragments without spin. Its barriers differed from our DFT code's by a mean 0.004 eV (0.6% of their mean size), and by at most 0.03."], "outcome": "The top is a saddle that was converged on DFT's forces, with a negative curvature along its mode. DFT relaxations from its two sides gave the structures before and after it. Those could stop at 0.05 eV/Å, so either may be a shelf and no true minimum.", "top_above_the_reactants_eV": {"rev-vdW-DF2": 0.25, "r²SCAN+rVV10": 0.16, "optB88-vdW": 0.27, "RPBE": 0.19, "range": "0.11 eV, 51% of their mean size (0.11 eV without RPBE)"}, "reaction_energy_eV": {"rev-vdW-DF2": -1.02, "r²SCAN+rVV10": -1.19, "optB88-vdW": -1.02, "RPBE": -1.16, "range": "0.17 eV, 15% of their mean size (0.17 eV without RPBE)", "signs": "agree"}, "rates": {"about": "By transition-state theory, at kT/h over the highest in free energy of the top and the two sides, with no tunnelling, diffusion or count of equivalent paths. Where two fragments meet, a constant is per site, and is to be multiplied by both coverages. The adsorbate's atoms vibrate harmonically on a rigid slab, with imaginary modes and those under 50 cm⁻¹ raised to that, which understates the entropy of what is loosely bound.", "°C": [200, 300, 400], "forward": {"rev-vdW-DF2_zero_point_change_to_the_top_eV": -0.02, "rev-vdW-DF2_prefactor_over_the_top_at_300_°C_per_s": "7.2e+12", "log10_rate_constant_per_s": {"rev-vdW-DF2": [10.4, 10.9, 11.2], "r²SCAN+rVV10": [11.4, 11.7, 11.9], "optB88-vdW": [10.2, 10.7, 11.1], "RPBE": [11.0, 11.3, 11.6], "range": [1.2, 1.0, 0.8], "range_without_RPBE": [1.2, 1.0, 0.8]}}, "backward": {"rev-vdW-DF2_zero_point_change_to_the_top_eV": 0.0, "rev-vdW-DF2_prefactor_over_the_top_at_300_°C_per_s": "1.6e+12", "log10_rate_constant_per_s": {"rev-vdW-DF2": [-1.2, 1.1, 2.8], "r²SCAN+rVV10": [-2.2, 0.3, 2.1], "optB88-vdW": [-1.5, 0.9, 2.6], "RPBE": [-2.2, 0.3, 2.1], "range": [1.0, 0.8, 0.7], "range_without_RPBE": [1.0, 0.8, 0.7]}}}, "in_rev-vdW-DF2": {"apart": {"CCHCHCHCO*": "C to 3 Ir; C to 1 Ir (×4)", "CHCHCHC*": "C to 4 Ir; C to 1 Ir (×2); C to 2 Ir", "CO*": "C to 1 Ir"}, "along_the_path": {"before": {"eV_against_the_top_on_the_structures_mesh": -0.2, "parting_C6–C8_Å": 1.5, "bonded": "C to 4 Ir; C to 1 Ir (×4)"}, "top": {"eV_against_the_top_on_the_structures_mesh": 0.0, "parting_C6–C8_Å": 1.71, "bonded": "C to 4 Ir; C to 1 Ir (×3); C to 2 Ir"}, "after": {"eV_against_the_top_on_the_structures_mesh": -1.21, "parting_C6–C8_Å": 2.99, "bonded": "C to 4 Ir; C to 1 Ir (×2); C to 2 Ir (×2)"}}, "at_the_top": {"bonds_to_the_slab_Å": {"C1–Ir(s)": [2.11, 2.16, 2.17, 2.23], "C2–Ir(s)": [2.18], "C4–Ir(s)": [2.25], "C6–Ir(s)": [2.14, 2.33], "C8–Ir(s)": [1.9]}, "own_bonds_Å": {"C1–C2": 1.45, "C2–H3": 1.09, "C2–C4": 1.44, "C4–H5": 1.09, "C4–C6": 1.5, "C6–H7": 1.1, "C6–C8": 1.71, "C8–O9": 1.18}, "bader_charge_e": -0.66, "bader_charges_e": {"C1": -0.43, "C2": -0.05, "H3": 0.09, "C4": -0.06, "H5": 0.08, "C6": -0.21, "H7": 0.09, "C8": 0.9, "O9": -1.07}, "work_function_eV": {"clean": 5.81, "with_it": 5.37}, "d_band_centre_of_the_bonded_atoms_when_clean_eV": -2.02, "largest_move_of_a_slab_atom_Å": 0.23, "wavenumbers_cm-1": "317i 64 162 242 256 274 362 400 419 443 463 515 628 693 841 881 944 948 1075 1111 1125 1300 1309 1822 2949 3041 3076", "structure_Å": "C1 0.00 0.00 1.06; C2 -0.71 -0.69 2.12; H3 -0.23 -1.40 2.79; C4 -2.13 -0.45 2.13; H5 -2.75 -1.06 2.80; C6 -2.57 0.94 1.78; H7 -2.26 1.72 2.48; C8 -4.26 1.03 2.05; O9 -4.77 0.89 3.11; Ir(s) -1.49 -1.43 0.22; Ir(s) -1.36 1.37 0.07; Ir(s) 1.31 -1.38 0.03; Ir(s) 1.30 1.33 0.06; Ir(s) -4.21 1.35 0.18"}}, "run_times": ["a search for a fragment's poses with the learned potential PET-MAD (89 atoms): 1,145 s on 16 vCPUs (Intel Xeon).", "a search for a step's saddles with the learned potential PET-MAD (89 atoms): 638 s on 16 vCPUs (Intel Xeon).", "rev-vdW-DF2 search for a saddle and its ends in our DFT code, with the learned potential PET-MAD choosing the steps, 2 runs (89 atoms): 588 to 1,061 s each on 16 vCPUs (AMD EPYC).", "rev-vdW-DF2 relaxation of a slab in our DFT code (80 atoms): 58 s on 16 vCPUs (Intel Xeon).", "rev-vdW-DF2 single point on a slab in our DFT code, with a search for lower electronic states, 3 runs (80 to 89 atoms): 29 to 641 s each on 16 vCPUs (AMD EPYC).", "r²SCAN+rVV10 single point on a slab in our DFT code, with a search for lower electronic states, 2 runs (80 to 89 atoms): 193 to 743 s each on 16 vCPUs (AMD EPYC, Intel Xeon).", "optB88-vdW single point on a slab in our DFT code, with a search for lower electronic states, 2 runs (80 to 89 atoms): 49 to 108 s each on 16 vCPUs (AMD EPYC, Intel Xeon).", "RPBE single point on a slab in our DFT code, with a search for lower electronic states, 2 runs (80 to 89 atoms): 56 to 75 s each on 16 vCPUs (AMD EPYC).", "searches for saddles and their ends with a learned potential, and not DFT (89 atoms): 33 s on one shared H100.", "rev-vdW-DF2 force constants of an adsorbate by finite differences in our DFT code, 2 runs (89 atoms): 617 to 1,155 s each on 16 vCPUs (AMD EPYC)."]}